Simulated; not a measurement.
{"formula": "NiIr3", "space_group": "P4/mmm", "property": "electric field gradients and quadrupole couplings", "method": {"name": "r²SCAN", "program": "our DFT code", "known_error": "These runs use our DFT code's usual PAW data, as the ground state did."}, "notes": ["The gradients are for atoms at rest. Vzz is the tensor's principal value of largest size. A coupling is the size of eQVzz/h, for the isotope's tabulated quadrupole moment Q (Stone, IAEA, INDC(NDS)-0833, 2021). A site's number counts its element's sites in the structure's order.", "Spin–orbit coupling is left out, which can move the gradients at and beside Ir. In our tests it moved some heavy elements' by next to nothing, and Bi's in Bi₂Se₃ by over half.", "The gradients are those of the magnetic state, whose order, uneven filling of the orbitals or slight distortion can give a site a gradient or an asymmetry that the structure's symmetry forbids. Where it makes a site's atoms differ, the largest is given. An NQR line leaves out the hyperfine field of that order, which would split it."], "caution": "Some of these results are doubtful; see the notes after them.", "values": {"sites": {"Ni": {"Vzz_1e21_V_per_m2": 2.89, "asymmetry": 0.0, "isotope": "61Ni", "quadrupole_coupling_size_MHz": 11.3, "highest_NQR_line_MHz": 5.65}, "Ir1": {"Vzz_1e21_V_per_m2": -3.16, "asymmetry": 0.0, "Vzz_axis": "along c", "isotope": "191Ir", "quadrupole_coupling_size_MHz": 62.4, "highest_NQR_line_MHz": 31.2}, "Ir2": {"Vzz_1e21_V_per_m2": 5.6, "asymmetry": 0.0, "Vzz_axis": "along c", "isotope": "191Ir", "quadrupole_coupling_size_MHz": 110, "highest_NQR_line_MHz": 55.2}}}, "structure": {"cell": {"a": 2.705, "c": 7.282}, "sites": [["Ni", "1a", 0, 0, 0], ["Ir", "1b", 0, 0, 0.5], ["Ir", "2h", 0.5, 0.5, 0.2383]], "relaxed_in": "r²SCAN", "starting_structure": "a calculated one from the Alexandria database"}, "ground_state": {"method": "r²SCAN", "program": "our DFT code", "energy_above_hull_meV_per_atom": 33, "magnetic_order": "ferromagnetic", "kind_of_order_is_decided_in_this_method": false}, "notes_on_the_results": {"notes": ["By Löwdin's projections in our DFT code, Ir1's d orbitals hold 7.84 electrons, and dxy + dx²−y² − (dxz + dyz)/2 − dz² is −0.03, with z along the axis of Vzz; Ir2's d orbitals hold 7.92 electrons, and dxy + dx²−y² − (dxz + dyz)/2 − dz² is −0.04, with z along the axis of Vzz. These counts move charge from anions to cations, so they compare only between sites with like neighbours, and to about 0.03 electron. A positive imbalance makes Vzz more positive, but uneven p orbitals, which aren't counted, often outweigh it.", "The gradient at Ir1 and Ir2 is less sure than the known error says.", "The gradient at Ni is less sure than the known error says. In our repeats of gradients over 0.3 × 10²¹ V/m² that passed our other checks, our DFT code's and VASP's sizes differed by over a quarter at 17 of 48 sites of Ni, against 4% of the sites of most other elements.", "At Ni, a coarser mesh of k-points may change the gradient by up to a quarter, or by 0.04 × 10²¹ V/m² where it is small.", "The remaining notes are on the crystal's structure and ground state.", "Another structure of this formula, one from the Materials Project in space group I4/mmm, lies 14 meV per atom below the crystal.", "The magnetic order is undecided, since the lowest states are too close to rank with confidence. DFT often gives a metal weak moments that the real one lacks, so this one's may not be real."]}, "run_times": {"this_property": ["Our DFT code, r²SCAN single point with electric field gradients (4 atoms, 18,502 k-points, spin-polarised): 34 s on 16 vCPUs (AMD EPYC).", "Our DFT code, r²SCAN single point with electric field gradients on a coarser k-mesh as a check (4 atoms, 7,056 k-points, spin-polarised): 4.9 min on 4 vCPUs (Intel Xeon).", "Our DFT code, r²SCAN single point (4 atoms, 3,888 k-points, spin-polarised): 1.7 min on 4 vCPUs (AMD EPYC).", "Together these used 36 vCPU-minutes."]}}